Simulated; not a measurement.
{"formula": "Mg2Si", "space_group": "Fm-3m", "property": "relaxed structure and ground state", "method": {"name": "PBE", "program": "dft", "in_general": "The crystal is relaxed with density functional theory in a plane-wave PAW code, using PBE, a GGA functional, with spin. DFT starts from a learned potential's guess (PET-MAD or PET-OMat) where that lies near the starting structure, and from the starting structure too where the guess goes far. A few collinear magnetic orders are tried wherever a moment survives, and the relaxation keeps the starting symmetry unless such an order lowers it. All this is at 0 K, for perfectly ordered crystals, without zero-point energy, spin–orbit coupling, a Hubbard U or long-range dispersion forces."}, "values": {"volume_Å3_per_atom": 21.48, "density_g_per_cm3": 1.98, "formation_energy_eV_per_atom": -0.158, "band_gap_eV": 0.21, "least_direct_gap_eV": 1.84, "magnetic_order": "none"}, "structure": {"cell": {"a": 6.364}, "sites": [["Mg", "8c", 0.25, 0.25, 0.25], ["Si", "4a", 0, 0, 0]], "relaxed_in": "PBE", "starting_structure": "a measured one from the Crystallography Open Database", "before_relaxation": {"space_group": "Fm-3m", "cell": {"a": 6.35}, "sites": [["Mg", "8c", 0.25, 0.25, 0.25], ["Si", "4a", 0, 0, 0]]}}, "measured": ["Measured at an unlisted temperature: a = 6.350 Å (Zeitschrift für Metallkunde 66, 605, 1975; COD 1537740). The relaxed volume is 0.7% larger."], "notes_on_the_results": {"notes": ["Relaxed Mg₂Si: space group Fm-3m, 3 atoms in the primitive cell, 21.48 Å³ per atom, 1.98 g/cm³", "Neighbours: Mg has 4 Si at 2.76 Å and 6 Mg at 3.18 Å. Si has 8 Mg at 2.76 Å [cube].", "Formation energy: −0.158 eV per atom, from hcp Mg (space group P6_3/mmc) and Si (space group Fd-3m).", "Magnetism: no moments survive from a start with parallel spins.", "Band gap (PBE): 0.21 eV, indirect, from Γ to X. The least direct gap is 1.84 eV, at Γ."]}, "run_times": {"this_calculation": ["PBE single point, 4 runs (3 atoms): from 1 s (8×8×8 k-mesh) to 2 s (5×5×5 k-mesh, spin-polarised) on 4 vCPUs, summing to 5 s.", "PBE relaxation (3 atoms, 7×7×7 k-mesh, 4 steps): 2 s on 4 vCPUs (Intel Xeon).", "PBE single point with band energies, 3 runs (3 atoms, 7×7×7 k-mesh): from 1 s (bands at 17 k-points) to 2 s (bands at 72 k-points) on 4 vCPUs, summing to 4 s.", "Together these used 44 vCPU-seconds."]}}